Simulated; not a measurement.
{"formula": "KGdTe2O8", "space_group": "Cmcm", "property": "relaxed structure and formation energy", "method": {"name": "r²SCAN", "program": "our DFT code", "known_error": "On oxides and halides in our tests, it missed measured formation enthalpies by 0.07 eV per atom and volumes by 1% on average. Its competing phases and elements may have used any of our builds. Put on one zero, their energies agreed within 0.13 meV per atom in nine of ten, but about one magnetic run in fifty ended in another state."}, "notes": ["A learned potential took the relaxation's first steps, and DFT finished it. No distortion of lower symmetry was looked for, except any that an order of spins or orbitals brings, so the crystal may be unstable against one.", "The values with spin–orbit coupling rest on a further run, with no atom moved and the spins started along c. All the others leave it out. In our tests on six compounds, our DFT code and VASP differed by 0.01 eV per atom on average in the coupling's effect on the formation energy.", "The hull is built from a list of measured and predicted phases of these elements, in the same method. Most of those were relaxed by a learned potential and then loosely by DFT, which in a few left the potential's cell as it was.", "A label such as O1 counts that element's sites, in the structure's order.", "Our list of phases has no other structure of this formula, so none was compared.", "The gap in r²SCAN is typically 20 to 30% too narrow, by our tests.", "r²SCAN can choose the wrong magnetic order, or give one to a crystal that really has none."], "caution": "Some of these results are doubtful; see the notes after them.", "structure": {"cell": {"a": 8.385, "b": 10.349, "c": 7.434}, "sites": [["K", "4c", 0, 0.1731, 0.25], ["Gd", "4c", 0, 0.7727, 0.25], ["Te", "8e", 0.3124, 0, 0], ["O", "8f", 0, 0.383, 0.0374], ["O", "8g", 0.1735, 0.5705, 0.25], ["O", "16h", 0.172, 0.1285, 0.5597]], "relaxed_in": "r²SCAN", "before_relaxation": {"source": "a guess, made by putting other elements into another crystal's structure, and relaxing or resizing it with learned potentials", "space_group": "Cmcm", "cell": {"a": 8.377, "b": 10.333, "c": 7.428}, "sites": [["K", "4c", 0, 0.1759, 0.25], ["Gd", "4c", 0, 0.773, 0.25], ["Te", "8e", 0.3121, 0, 0], ["O", "8f", 0, 0.3832, 0.0366], ["O", "8g", 0.174, 0.5698, 0.25], ["O", "16h", 0.172, 0.1291, 0.559]]}}, "values": {"formation_energy_eV_per_atom": -1.836, "energy_above_hull_meV_per_atom": 0, "cohesive_energy_eV_per_atom": 4.51, "band_gap_eV": 2.33, "gap_is_direct": false, "least_direct_gap_eV": 2.7, "density_g_per_cm3": 5.97, "volume_Å3_per_atom": 13.44, "magnetic_order": "ferromagnetic", "kind_of_order_is_decided_in_this_method": false, "net_moment_μB_per_formula_unit": 7.0, "formation_energy_with_spin_orbit_eV_per_atom": -1.824, "band_gap_with_spin_orbit_eV": 2.34, "dimensions_of_bonding": 3, "is_polar": false, "nearest_neighbours_Å": {"Te–O": 1.83, "Gd–O": 2.26, "K–O": 2.69}, "neighbours": {"K": "8 O (2 at 2.69, 4 at 2.76 and 2 at 2.94 Å)", "Gd": "8 O (4 at 2.26, 2 at 2.55 and 2 at 2.68 Å)", "Te": "6 O (2 at 1.83 and 4 at 2.00 Å) [TeO₆ octahedron, angles 77 to 100°]", "O1": "2 Te at 2.00 Å (103° apart), 1 Gd at 2.68 Å and 1 K at 2.69 Å", "O2": "2 Te at 2.00 Å (137° apart), 1 Gd at 2.55 Å and 1 K at 2.94 Å", "O3": "1 Te at 1.83 Å, 1 Gd at 2.26 Å and 1 K at 2.76 Å"}, "shortest_distances_of_other_pairs_Å": {"K–Gd": 3.76}, "lowest_mixture_of_other_formulas": [{"formula": "KTe2O6", "space_group": "C2/m", "share_of_atoms": 0.5, "formation_energy_eV_per_atom": -1.263, "structure_is_from": "the Materials Project"}, {"formula": "Gd2TeO6", "space_group": "P2_12_12_1", "share_of_atoms": 0.333, "formation_energy_eV_per_atom": -2.719, "structure_is_from": "the Materials Project"}, {"formula": "K3GdTe2O9", "space_group": "P6_3/mmc", "share_of_atoms": 0.139, "formation_energy_eV_per_atom": -1.944, "structure_is_by_analogy": true}, {"formula": "O2", "space_group": "C2/m", "share_of_atoms": 0.028, "formation_energy_eV_per_atom": -0.028, "structure_is_from": "the Materials Project"}], "energy_above_that_mixture_meV_per_atom": -27}, "notes_on_the_results": {"notes": ["The lowest orders that were compared lie within 1 meV per magnetic atom of each other, so in this method the crystal would order only below about 10 K, if at all, unless other pairs of spins couple more strongly.", "Through its 8 O, Gd shares edges with 4 Te, and corners with 4 Te. Through its 6 O, Te shares edges with 2 Gd and 1 Te, and corners with 2 Gd and 2 Te (Te–O–Te 137°). That count leaves out K.", "The formation energy is relative to bcc K, ferromagnetic hcp Gd, trigonal Te and O₂ molecules.", "The relaxed crystal is itself among the listed phases, one built by analogy with a form of KGdW₂O₈.", "The magnetic order is undecided, since the lowest states are too close to rank with confidence.", "The gap depends on the order: in r²SCAN and on the same k-points, another state, with opposed spins and no net moment, has a gap that is 0.06 eV wider.", "The band gap is indirect, from the zone-boundary point k = (0, 1, 0) to Γ. Both edges of the gap belong to the majority spin. The least direct gap within one spin lies at Γ. Here k is in the reciprocal axes of the conventional cell."]}, "run_times": {"relaxation_and_ground_state": ["The learned potential PET-OMat, first guess at the structure, which DFT may not use (24 atoms): 8 s on 4 vCPUs (AMD EPYC).", "Our DFT code, r²SCAN single point, 7 runs (24 atoms, spin-polarised): from 31 s (32 k-points, light settings) to 51 s (3×3×3 k-mesh, light settings) on 4 vCPUs (Intel Xeon), summing to 4.8 min.", "Our DFT code, r²SCAN single point, 9 runs (spin-polarised): from 13 s to 33 s (both of those: 48 atoms, 18 k-points, light settings) on 16 vCPUs (Intel Xeon), summing to 3.3 min.", "Our DFT code, r²SCAN relaxation (24 atoms, 32 k-points, spin-polarised, 7 steps): 34 s on 16 vCPUs (Intel Xeon).", "Our DFT code, r²SCAN single point with band energies, 4 runs (24 atoms, spin-polarised): from 9 s (3×3×3 k-mesh, bands at 12 k-points) to 64 s (128 k-points, bands at 58 k-points) on 16 vCPUs, summing to 2.0 min.", "Our DFT code, r²SCAN+SOC single point with band energies (24 atoms, 3×3×3 k-mesh, bands at 12 k-points): 28 s on 16 vCPUs (Intel Xeon).", "Together these used 2.0 vCPU-hours."]}}